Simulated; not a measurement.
{"formula": "HfZn2Ga2", "space_group": "Cmcm", "property": "electric field gradients and quadrupole couplings", "method": {"name": "r²SCAN", "program": "dft", "known_error": "In our tests on 74 crystals, 83 quadrupole couplings of various elements lay typically 10% from the measured ones, and within 25% four times in five, though small ones can be far off."}, "notes": ["The gradients are for atoms at rest. Vzz is the tensor's principal value of largest size. A coupling is the size of eQVzz/h, for the isotope's tabulated quadrupole moment Q (Stone, IAEA, INDC(NDS)-0833, 2021). A site's number counts its element's sites in the structure's order.", "Spin–orbit coupling is left out, which can move the gradients at and beside Hf. In our tests it moved some heavy elements' by next to nothing, and Bi's in Bi₂Se₃ by over half."], "caution": "Some of these results are doubtful; see the notes after them.", "values": {"sites": {"Hf": {"Vzz_1e21_V_per_m2": 1.66, "asymmetry": 0.04, "isotope": "177Hf", "quadrupole_coupling_size_MHz": 135, "highest_NQR_line_MHz": 29.0}, "Zn1": {"Vzz_1e21_V_per_m2": 2.17, "asymmetry": 0.77, "isotope": "67Zn", "quadrupole_coupling_size_MHz": 6.4, "highest_NQR_line_MHz": 1.76}, "Zn2": {"Vzz_1e21_V_per_m2": 1.1, "asymmetry": 0.12, "isotope": "67Zn", "quadrupole_coupling_size_MHz": 3.23, "highest_NQR_line_MHz": 0.967}, "Ga1": {"Vzz_1e21_V_per_m2": 11.6, "asymmetry": 0.03, "Vzz_axis": "along b", "isotope": "69Ga", "quadrupole_coupling_size_MHz": 47.8, "highest_NQR_line_MHz": 23.9}, "Ga2": {"Vzz_1e21_V_per_m2": -3.23, "asymmetry": 0.12, "Vzz_axis": "along b", "isotope": "69Ga", "quadrupole_coupling_size_MHz": 13.4, "highest_NQR_line_MHz": 6.69}}}, "structure": {"cell": {"a": 3.895, "b": 21.212, "c": 3.88}, "sites": [["Hf", "4c", 0, 0.1447, 0.25], ["Zn", "4c", 0, 0.5446, 0.25], ["Zn", "4c", 0, 0.9595, 0.25], ["Ga", "4c", 0, 0.3646, 0.25], ["Ga", "4c", 0, 0.7497, 0.25]], "relaxed_in": "r²SCAN", "starting_structure": "a calculated one from the Alexandria database"}, "ground_state": {"method": "r²SCAN", "program": "dft", "energy_above_hull_meV_per_atom": 38, "magnetic_order": "none"}, "notes_on_the_results": {"notes": ["By Löwdin's projections, Ga1's p orbital along the axis of Vzz holds 0.74 electrons, and the two across it 0.91 each on average; Ga2's p orbital along the axis of Vzz holds 0.78 electrons, and the two across it 0.68 each on average. These counts move charge from anions to cations, so they compare only between sites with like neighbours, and to about 0.03 electron. In our tests an imbalance of under 0.2 electron followed the gradient poorly.", "At Hf, Zn1 and Zn2, a coarser mesh of k-points may change the gradient by up to a quarter, or by 0.04 × 10²¹ V/m² where it is small."]}, "run_times": {"this_property": ["r²SCAN single point with electric field gradients, 2 runs (10 atoms): 25 s (1,152 k-points) and 37 s (2,700 k-points) on 16 vCPUs (AMD EPYC).", "r²SCAN single point (10 atoms, 640 k-points): 57 s on 4 vCPUs (AMD EPYC).", "Together these used 20 vCPU-minutes."]}}